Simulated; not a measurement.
{"formula": "Na3Mg2MoO6", "space_group": "C2/m", "property": "refractive index and optical absorption", "method": {"name": "r²SCAN+U by independent particles, moved to HSE06's gap, without excitons, local fields, phonons or spin–orbit coupling", "program": "dft", "known_error": "We have no test on magnets, and in our tests on 54 other crystals with direct gaps over 1.2 eV, it missed the refractive index measured below the gap by 3% on average."}, "notes": ["In a magnet one shift for all transitions is crude, and those within an ion's own shell, which colour many such crystals, are missing.", "The onsets share the error of HSE06's gap. In our one test on a magnet of a 4d or 5d metal HSE06's gap was about 2 eV wider than the measured one, and in 44 magnetic insulators of 3d metals it missed by 0.7 eV on average.", "The remaining notes are on the crystal's structure and ground state.", "The gap in r²SCAN+U may be too narrow, but a U on Mo or W can also open a gap in a crystal that is really a metal.", "r²SCAN+U can choose the wrong magnetic order, or give one to a crystal that really has none.", "A U can give moments to a compound with one d electron that really has none, as it does the metal SrVO₃, and VO₂, whose ions really pair."], "caution": "Some of these results are doubtful; see the notes after them.", "values": {"refractive_index_at_long_wavelengths": 1.96, "electronic_permittivity": 3.84, "refractive_index_at_589_nm": 2.09, "refractive_index_at_589_nm_by_polarisation": {"nearly perpendicular to the ab plane": 1.94, "along b": 2.18, "at 8° from a": 2.24}, "birefringence_at_long_wavelengths": 0.145, "birefringence_at_589_nm": 0.294, "abbe_number": null, "onset_of_direct_absorption_at_1_per_μm_eV": 2.02, "onset_above_band_gap_eV": 0.04, "onset_of_direct_absorption_at_10_per_μm_eV": 3.95, "direct_absorption_at_589_nm_per_μm": 7.0, "efficiency_of_an_ideal_solar_cell_0.5_μm_thick_by_direct_absorption_percent": 12.9}, "structure": {"cell": {"a": 5.252, "b": 9.266, "c": 5.607, "beta": 108.03}, "sites": [["Na", "2a", 0, 0, 0], ["Na", "4g", 0, 0.3266, 0], ["Mg", "4h", 0, 0.1709, 0.5], ["Mo", "2d", 0, 0.5, 0.5], ["O", "4i", 0.2575, 0, 0.6977], ["O", "8j", 0.2291, 0.3397, 0.7053]], "relaxed_in": "r²SCAN+U (U = 2.7 eV on Mo)", "starting_structure": "a calculated one from the Alexandria database"}, "ground_state": {"method": "r²SCAN+U", "program": "dft", "energy_above_hull_meV_per_atom": 12, "magnetic_order": "antiferromagnetic"}, "notes_on_the_results": {"notes": ["Every transition is moved up by 0.47 eV, which makes the least direct gap 2.02 eV, as in HSE06. The band gap in HSE06 is 1.98 eV, and without phonons nothing is absorbed between the two.", "The transition across r²SCAN+U's least direct gap is weak: its Kane energy 2|p|²/m is 0.02 eV, as a mean over polarisations. The first transition at that point whose mean Kane energy is 1 eV or more lies 2.84 eV higher.", "Some polarisation reaches 1 per μm at 2.02 eV, but from 2.48 to 3.49 eV none does, and only at 3.84 eV do they all. The first polarisation lies along b and the last along b, 0° apart. In between, the strongest absorption falls back to 0.00 per μm, at 3.30 eV.", "Up to 9 eV, the mean ε₂, smoothed by 0.1 eV, has 5 peaks, of which the lowest in energy and the most prominent are 0.87 at 2.2 eV, 3.8 at 4.8 eV, 3.8 at 5.4 eV and 5.0 at 8.1 eV.", "Light of 589 nm lies above the direct gap, so the index there is the real part of a complex one, which we haven't tested and which can change fast with the wavelength. The mean index doesn't rise from 656 nm to 486, where it is 2.09 and 1.95, so it has no Abbe number.", "Sunlight (AM1.5G) offers 15.1 mA/cm² above the band gap of 1.98 eV, of which a film 500 nm thick on a mirror, with no reflection at its front, absorbs 8.5. With only the radiative loss of a perfect absorber with that gap, a film's efficiency would be 12.9%.", "A weaker band lies below the main absorption, and the onset at 1 per μm may be either's.", "HSE06 can hold up moments and open a false gap in a compound of a 4d or 5d metal that is really a metal, as many ruthenates and molybdates are."]}, "run_times": {"this_property": ["HSE06 single point with band energies, 2 runs (24 atoms, 30 k-points, bands at 8 k-points, spin-polarised): 59 to 66 s each on 16 vCPUs (Intel Xeon).", "PBEsol+U single point, 2 runs (24 atoms, 12 k-points, spin-polarised): 5 to 15 s each on 4 vCPUs.", "PBEsol+U search for the lowest filling of the orbitals (24 atoms, 12 k-points, spin-polarised, light settings): 87 s on 4 vCPUs (Intel Xeon).", "r²SCAN+U single point with independent-particle optics (24 atoms, 144 k-points, 169 bands, k·p interpolation between the k-points, spin-polarised): 42 s on 16 vCPUs (AMD EPYC).", "r²SCAN+U single point with independent-particle optics (24 atoms, 144 k-points, 1 k-point for the optics, 43 empty bands, spin-polarised): 33 s on 16 vCPUs (Intel Xeon).", "Together these used 60 vCPU-minutes."]}}